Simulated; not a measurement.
{"title": "On HfF₄(100), one Hf atom takes 3 CF₃COO in exchange for the surface's halide", "sort": "ligand exchange", "process": "A model of a step in thermal atomic layer etching. Materials and reagents are varied systematically, so this pair needn't be a known or workable etch.", "surface": "HfF₄(100). The reacting atom is one of the top Hf atoms, chosen for its low coordination. It starts with 6 F as neighbours, of which 1 F is terminal.", "notation": "Each energy is that of its equation's right side less the left, so it's negative where energy is released. What isn't in square brackets is a gas.", "series": [{"series": "On fluorides and fluorinated surfaces, a metal atom takes 3 CF₃COO in exchange for the surface's halide", "what_changes": "the surface", "here": "HfF₄(100)"}, {"series": "On HfF₄(100), one Hf atom takes 3 of an anionic ligand in exchange for the surface's halide", "what_changes": "the ligand", "here": "CF₃COO"}, {"series": "On HfF₄(100), one Hf atom takes one CF₃COO after another", "what_changes": "their number", "here": 3}], "method": {"slab": "The slab was cut from the crystal, at r²SCAN+rVV10's lattice, as a stoichiometric and nonpolar one whose ending the learned potential PET-MAD chose. Both its sides were relaxed in r²SCAN+rVV10 before its lowest atoms were held. For this record DFT relaxed all but the 54 held atoms of the slab's 160 (Hf₃₂F₁₂₈), in a periodic cell of 12.51 by 12.51 Å at 104° (1.52 nm²) that is 32.5 Å high.", "dft": "Plane-wave PAW DFT in our DFT code, with a cutoff of 570 eV (around which the plane waves fade out), the Γ point alone, Gaussian smearing of 0.02 eV and a dipole correction. Each gas is one molecule in a box, at the same cutoff. Structures were converged on r²SCAN+rVV10's own forces, to 0.03 eV/Å unless a doubt says otherwise, by our optimiser, in which a learned potential only chooses the next point. Each energy is then a single point with a search for lower electronic states, magnetic ones included. The values in HSE06-D3(BJ), rev-vdW-DF2, RPBE and ωB97M-V are such single points on r²SCAN+rVV10's structures, and not those methods' own minima or saddles. RPBE has no dispersion term, so can put a state that dispersion binds, as it does a large adsorbed molecule, far too high.", "search": "Each changed surface was searched with the potential PET-MAD-S 1.6, learned from r²SCAN without spin, with D3(BJ) added, in 432 to 480 relaxations from random starts, short hot dynamics, ligands placed anew and hops of anions. Only forms in which every ligand is whole and bonded to the reacting atom, and no other metal atom has moved by over 1.6 Å, were counted. Those counts include a deeper search, from new starts and with more moves of anions, for the surface with 2 CF₃COO on its Hf atom and 2 F fewer, the surface with 3 CF₃COO on its Hf atom and 3 F fewer and the surface without its Hf atom and 4 F. The vacancy was also searched without the limit on moves, which gained 0.1 eV at most. More starts were then made from these states' forms and their relatives' (with other ligands, or more or fewer, on this slab or a like one), and most were first relaxed and ranked with a second learned potential. Such a start led DFT to the given form of [the surface with 2 CF₃COO on its Hf atom and 2 F fewer]. This record's counts and times leave out that ranking, and the starts that weren't kept. Molecules' shapes and spins were searched with the learned potential OrbMol-v2. DFT relaxed the lowest one or few of each, and its own lowest is given. A lower form may exist.", "crystal": "The bulk crystal is HfF₄ in the space group C2/c, relaxed in r²SCAN+rVV10, with a 3×3×4 mesh of k-points."}, "known_errors": ["This sort missed our check against the temperatures at which chlorosilanes and TiCl₄ begin to etch fluoride powders, which tests only an order. Over 17 cases, the energy of an atom's whole removal from one flat face in r²SCAN+rVV10 put 28 of 38 like pairs (74%) in the measured order, where the mark was 75% and chance gives 50%. Those cases rest on seven slabs, and no other ligand or sort of surface was tested.", "A search with twice the effort and another seed led DFT to a form of one of the changed surfaces over 0.1 eV lower in 11 of 46 repeated cases (by up to 1.33 eV). Those repeats were made without any deeper search. On halides, slabs with 1.5 to 2.1 times the atoms changed 12 cases' energies by 0.076 eV on average (2.1% of their mean size), and by at most 0.22. VASP, on the same structures and where it found the same total moments, changed 26 cases' energies by 0.035 eV on average (1.3% of their mean size), and by at most 0.18. A finer k-mesh changed 24 cases' energies by 0.007 eV on average (0.2% of their mean size), and by at most 0.08.", "With two or more ligands on the atom, one search alone can miss a far lower form. ", "Molecules and crystals passed our check of the changes between like cases, against measured or tabulated enthalpies, which include the vibrations that these energies lack. r²SCAN+rVV10's mean errors, with their shares of the enthalpies' mean size, were 0.17 eV (5%) for 19 sublimations of halides, 0.10 eV (9%) for 13 gaseous dimers and adducts, 0.31 eV (33%) for 9 gas reactions that each exchange two to four F for Cl (half of it from InF₃ alone) and 0.33 eV (35%) for 4 reactions that form gaseous acetylacetonates. In the first two groups its values mostly lie above the enthalpies. On r²SCAN+rVV10's structures the four shares were 4, 8, 50 and 52% in HSE06-D3(BJ); 11, 10, 39 and 46% in rev-vdW-DF2; 43, 42, 41 and 53% in RPBE; 4, 5, 35 and 24% in ωB97M-V.", "Energies are electronic ones, extrapolated to no smearing, with no zero-point, thermal or entropy terms and no spin–orbit coupling. They hold for this slab and coverage, and the slab's size wasn't varied for this case.", "These are differences between minima. No barrier was calculated, nor any decomposition of the ligands, and each gas is the one written molecule, though some would condense or form larger ones."], "values": [{"quantity": "energy to take up the last ligand from its acid", "definition": "[the surface with 2 CF₃COO on its Hf atom and 2 F fewer] + CF₃COOH → [the surface with 3 CF₃COO on its Hf atom and 3 F fewer] + HF", "eV": {"r²SCAN+rVV10": -0.39, "HSE06-D3(BJ)": -0.32, "rev-vdW-DF2": -0.26, "RPBE": 0.4, "ωB97M-V": -0.49}, "agreement": "The 4 methods with dispersion agree on the sign, and span 0.23 eV, or 59% of r²SCAN+rVV10's value. RPBE, without dispersion, has the opposite sign to r²SCAN+rVV10."}, {"quantity": "energy for the atom to leave with its ligands", "definition": "[the surface with 3 CF₃COO on its Hf atom and 3 F fewer] → [the surface without its Hf atom and 4 F] + HfF(CF₃COO)₃", "eV": {"r²SCAN+rVV10": 5.31, "HSE06-D3(BJ)": 4.75, "rev-vdW-DF2": 3.99, "RPBE": 0.54, "ωB97M-V": 5.43}, "agreement": "The 4 methods with dispersion agree on the sign, and span 1.44 eV, or 27% of r²SCAN+rVV10's value. RPBE, without dispersion, has the same sign as r²SCAN+rVV10."}, {"quantity": "energy for the atom to leave as its plain halide", "definition": "[the starting surface] → [the surface without its Hf atom and 4 F] + HfF₄", "eV": {"r²SCAN+rVV10": 3.65, "HSE06-D3(BJ)": 3.23, "rev-vdW-DF2": 2.69, "RPBE": 0.81, "ωB97M-V": 3.69}, "agreement": "The 4 methods with dispersion agree on the sign, and span 1.00 eV, or 27% of r²SCAN+rVV10's value. RPBE, without dispersion, has the same sign as r²SCAN+rVV10."}, {"quantity": "energy of the whole removal from this site", "definition": "[the starting surface] + 3 CF₃COOH → [the surface without its Hf atom and 4 F] + HfF(CF₃COO)₃ + 3 HF", "eV": {"r²SCAN+rVV10": 4.09, "HSE06-D3(BJ)": 3.76, "rev-vdW-DF2": 3.36, "RPBE": 2.04, "ωB97M-V": 4.07}, "agreement": "The 4 methods with dispersion agree on the sign, and span 0.73 eV, or 18% of r²SCAN+rVV10's value. RPBE, without dispersion, has the same sign as r²SCAN+rVV10."}, {"quantity": "energy of the whole removal from the bulk crystal", "definition": "[one Hf atom's share of the bulk crystal] + 3 CF₃COOH → HfF(CF₃COO)₃ + 3 HF", "eV": {"r²SCAN+rVV10": 3.17, "HSE06-D3(BJ)": 2.92, "rev-vdW-DF2": 2.64, "RPBE": 1.72, "ωB97M-V": 3.15}, "agreement": "The 4 methods with dispersion agree on the sign, and span 0.53 eV, or 17% of r²SCAN+rVV10's value. RPBE, without dispersion, has the same sign as r²SCAN+rVV10."}], "states": {"about": "All of these are r²SCAN+rVV10's, unless a key names another method. An atom's number is its place in the cell, and a bonded neighbour is any atom within about 1.3 times the sum of the covalent radii. A slab's gap and edges are those of the whole thin slab at its k-points, surface states and underside included, so they aren't the material's own. Where a molecule has no bound empty level, its LUMO is a state of its box. The dipole is the whole cell's, and is positive where its positive end is on top. Numbers differ from state to state. Positions are those of the reacting atom, its ligands and their bonded neighbours, or of the atoms around a vacancy, with the vacuum along +z.", "each": [{"state": "the starting surface", "formula": "Hf₃₂F₁₂₈", "bonded_neighbours_Å": {"Hf30": "F148 1.87, F128 2.01, F134 2.02, F117 2.02, F139 2.04, F109 2.11"}, "bonds_that_tie_it_to_the_surface_Å": {"Hf30": [2.01, 2.02, 2.02, 2.04, 2.11]}, "bader_charges_e": {"Hf30": 2.91}, "gap_eV": {"r²SCAN+rVV10": 6.05, "HSE06-D3(BJ)": 7.61}, "band_edges_from_the_vacuum_eV": {"r²SCAN+rVV10": {"highest_filled": -10.83, "lowest_empty": -4.78}, "HSE06-D3(BJ)": {"highest_filled": -11.99, "lowest_empty": -4.38}}, "dipole_e_Å": 0.0, "positions_Å": "Hf30 4.20 6.51 17.83; F109 5.38 6.00 16.17; F117 4.10 4.52 18.15; F128 5.95 7.34 18.35; F134 3.69 8.34 17.14; F139 2.76 6.08 16.46; F148 3.32 6.80 19.46"}, {"state": "the surface with 2 CF₃COO on its Hf atom and 2 F fewer", "formula": "Hf₃₂C₄O₄F₁₃₂", "other_starts_relaxed_by_dft_lie_higher_by_eV": [0.12, 0.15, 0.2, 0.35], "bonded_neighbours_Å": {"Hf30": "F109 2.02, F134 2.03, F128 2.06, F139 2.06, F117 2.07, O172 2.07, O159 2.11"}, "bonds_that_tie_it_to_the_surface_Å": {"Hf30": [2.02, 2.03, 2.06, 2.06, 2.07]}, "ligands'_bonds_to_metal_atoms_Å": ["CF₃COO: O159–Hf30 2.11, O165–Hf21 2.17", "CF₃COO: O166–Hf24 2.21, O172–Hf30 2.07"], "rise_from_its_starting_place_Å": -0.08, "bader_charges_e": {"Hf30": 2.92, "O159": -1.26, "O165": -1.25, "O166": -1.25, "O172": -1.25, "sum over the ligands": -1.38}, "gap_eV": {"r²SCAN+rVV10": 5.21, "HSE06-D3(BJ)": 6.6}, "dipole_e_Å": 0.25}, {"state": "the surface with 3 CF₃COO on its Hf atom and 3 F fewer", "formula": "Hf₃₂C₆O₆F₁₃₄", "other_starts_relaxed_by_dft_lie_higher_by_eV": [0.01, 0.09, 0.58], "bonded_neighbours_Å": {"Hf30": "F133 2.06, F141 2.09, F109 2.10, F138 2.10, F117 2.11, O171 2.13, O158 2.13, O178 2.20"}, "bonds_that_tie_it_to_the_surface_Å": {"Hf30": [2.06, 2.09, 2.1, 2.1, 2.11]}, "ligands'_bonds_to_metal_atoms_Å": ["CF₃COO: O158–Hf30 2.13, O164–Hf21 2.13", "CF₃COO: O165–Hf24 2.17, O171–Hf30 2.13", "CF₃COO: O172–Hf29 2.07, O178–Hf30 2.20"], "rise_from_its_starting_place_Å": 0.01, "bader_charges_e": {"Hf30": 2.93, "O158": -1.25, "O164": -1.25, "O165": -1.25, "O171": -1.26, "O172": -1.25, "O178": -1.23, "sum over the ligands": -2.07}, "gap_eV": {"r²SCAN+rVV10": 5.1, "HSE06-D3(BJ)": 6.51}, "band_edges_from_the_vacuum_eV": {"r²SCAN+rVV10": {"highest_filled": -9.49, "lowest_empty": -4.39}, "HSE06-D3(BJ)": {"highest_filled": -10.48, "lowest_empty": -3.98}}, "dipole_e_Å": 0.36, "positions_Å": "Hf21 7.60 8.72 17.79; Hf24 2.97 2.71 17.88; Hf29 2.64 10.15 16.93; Hf30 4.23 6.57 17.84; F109 5.53 5.92 16.33; F117 4.10 4.48 18.01; F133 3.30 8.21 17.00; F138 2.99 5.99 16.24; F141 5.66 8.07 17.52; O158 5.78 5.95 19.16; C159 6.96 6.16 19.49; C160 7.51 5.33 20.69; F161 8.26 4.35 20.19; F162 6.52 4.81 21.40; F163 8.26 6.10 21.47; O164 7.79 6.92 18.94; O165 1.87 4.07 19.16; C166 1.85 5.28 19.48; C167 1.04 5.64 20.75; F168 1.30 6.89 21.13; F169 1.39 4.81 21.74; F170 -0.26 5.52 20.52; O171 2.40 6.23 18.87; O172 3.19 9.95 18.91; C173 3.74 9.14 19.73; C174 3.93 9.72 21.15; F175 4.70 8.93 21.89; F176 4.49 10.93 21.07; F177 2.73 9.83 21.73; O178 4.10 7.98 19.53"}, {"state": "CF₃COOH", "formula": "C₂HO₂F₃", "bonded_neighbours_Å": {"H1": "O2 0.97"}, "bader_charges_e": {"H1": 0.61, "O8": -1.18}}, {"state": "HF", "formula": "HF", "bonded_neighbours_Å": {"H1": "F2 0.92"}, "bader_charges_e": {"H1": 0.72, "F2": -0.72}}, {"state": "the surface without its Hf atom and 4 F", "formula": "Hf₃₁F₁₂₄", "other_starts_relaxed_by_dft_lie_higher_by_eV": [0.05, 0.13, 0.31], "bonded_neighbours_Å": {"F136": "Hf30 1.91", "F115": "Hf24 1.88", "Hf21": "F126 1.88, F138 1.89, F108 2.01, F109 2.11, F125 2.13, F112 2.14", "Hf24": "F115 1.88, F140 1.89, F141 2.03, F116 2.07, F121 2.11, F130 2.13", "Hf29": "F143 1.86, F129 2.03, F123 2.05, F128 2.06, F127 2.06, F137 2.08", "Hf22": "F52 2.02, F50 2.03, F112 2.04, F53 2.04, F45 2.08, F118 2.08, F111 2.09", "F126": "Hf21 1.88", "Hf25": "F139 1.88, F131 1.91, F122 2.13, F141 2.14, F117 2.15, F114 2.16, F108 2.20"}, "gap_eV": {"r²SCAN+rVV10": 5.8, "HSE06-D3(BJ)": 7.39}, "dipole_e_Å": -0.1, "positions_Å": "Hf21 -1.84 -3.47 17.81; Hf22 -2.16 -6.42 15.01; Hf24 2.93 2.53 17.92; Hf25 -0.41 0.39 17.89; Hf29 2.57 10.26 16.90; F115 2.97 4.06 19.01; F126 -1.27 -4.56 19.22; F136 2.88 6.15 16.21"}, {"state": "HfF(CF₃COO)₃", "formula": "HfC₆O₆F₁₀", "other_starts_relaxed_by_dft_lie_higher_by_eV": [0.11], "bonded_neighbours_Å": {"Hf1": "F2 1.88, O16 2.17, O3 2.17, O23 2.18, O9 2.23, O10 2.23, O17 2.23, C11 2.53, C4 2.53, C18 2.53"}, "bader_charges_e": {"Hf1": 2.76, "F2": -0.68, "O3": -1.21, "O9": -1.21, "O10": -1.21, "O16": -1.21, "O17": -1.23, "O23": -1.2}, "homo_lumo_gap_eV": {"r²SCAN+rVV10": 5.62, "HSE06-D3(BJ)": 7.06}, "positions_Å": "Hf1 10.27 8.04 9.04; F2 9.43 6.39 8.70; O3 9.44 9.31 7.49; C4 8.45 9.59 8.23; C5 7.38 10.56 7.68; F6 6.34 10.64 8.50; F7 7.93 11.78 7.55; F8 6.97 10.15 6.48; O9 8.36 9.11 9.38; O10 12.23 7.10 9.55; C11 12.64 7.41 8.41; C12 14.07 7.03 7.95; F13 13.99 6.21 6.91; F14 14.72 8.13 7.59; F15 14.74 6.43 8.93; O16 11.89 8.03 7.60; O17 11.11 9.74 10.21; C18 10.75 9.15 11.27; C19 11.02 9.82 12.62; F20 12.33 10.08 12.74; F21 10.36 10.98 12.68; F22 10.64 9.05 13.63; O23 10.17 8.03 11.22"}, {"state": "HfF₄", "formula": "HfF₄", "bonded_neighbours_Å": {"Hf1": "F5 1.89, F2 1.89, F4 1.89, F3 1.89"}, "bader_charges_e": {"Hf1": 2.78, "F5": -0.69}}]}, "run_times": ["r²SCAN+rVV10 relaxation in our DFT code, with the learned potential PET-MAD choosing the steps, 18 runs (155 to 178 atoms): 59 to 392 s each on 16 vCPUs (AMD EPYC, AMD EPYC 9755, Intel Xeon).", "r²SCAN+rVV10 single point in our DFT code, with a search for lower electronic states, 18 runs (155 to 178 atoms): 144 to 706 s each on 16 vCPUs (AMD EPYC, AMD EPYC 9755, Intel Xeon).", "search for low forms with the learned potential PET-MAD and D3(BJ), 7 runs (155 to 178 atoms): 1,809 to 5,680 s each on 16 vCPUs (AMD EPYC, Intel Xeon).", "search for low forms with the learned potential PET-MAD and D3(BJ), 3 runs (155 to 160 atoms): 2,916 to 3,122 s each on 32 vCPUs (AMD EPYC).", "rev-vdW-DF2 single point in our DFT code, with a search for lower electronic states, 5 runs (155 to 178 atoms): 68 to 206 s each on 16 vCPUs (AMD EPYC, AMD EPYC 9755).", "RPBE single point in our DFT code, with a search for lower electronic states, 5 runs (155 to 178 atoms): 55 to 191 s each on 16 vCPUs (AMD EPYC, AMD EPYC 9755, Intel Xeon).", "HSE06-D3(BJ) single point in our DFT code, with a search for lower electronic states, 2 runs (155 to 160 atoms): 26 to 29 s each on one H200.", "ωB97M-V single point in our DFT code, with a search for lower electronic states, 2 runs (155 to 160 atoms): 72 to 75 s each on one H200.", "HSE06-D3(BJ) single point in our DFT code, with a search for lower electronic states, 3 runs (155 to 178 atoms): 26 to 30 s each on one H100.", "ωB97M-V single point in our DFT code, with a search for lower electronic states, 3 runs (155 to 178 atoms): 77 to 92 s each on one H100.", "search for a molecule's low forms with the learned potential OrbMol-v2, 4 runs (2 to 23 atoms): 16 to 43 s each on 8 vCPUs (AMD EPYC, Intel Xeon).", "r²SCAN+rVV10 relaxation of a molecule in our DFT code, with the learned potential OrbMol-v2 choosing the steps, 5 runs (2 to 23 atoms): 12 to 156 s each on 16 vCPUs (AMD EPYC, Intel Xeon).", "r²SCAN+rVV10 single point of a molecule in our DFT code, with a search for lower electronic states, 3 runs (2 to 8 atoms): 32 to 57 s each on 8 vCPUs (AMD EPYC).", "rev-vdW-DF2 single point of a molecule in our DFT code, with a search for lower electronic states, 3 runs (2 to 8 atoms): 18 to 27 s each on 8 vCPUs (AMD EPYC).", "RPBE single point of a molecule in our DFT code, with a search for lower electronic states, 3 runs (2 to 8 atoms): 9 to 14 s each on 8 vCPUs (AMD EPYC).", "HSE06-D3(BJ) single point of a molecule in our DFT code, with a search for lower electronic states, 2 runs (5 to 8 atoms): 11 to 15 s each on one H200.", "ωB97M-V single point of a molecule in our DFT code, with a search for lower electronic states (8 atoms): 19 s on one H200.", "HSE06-D3(BJ) single point of a molecule in our DFT code, with a search for lower electronic states (2 atoms): 19 s on 8 vCPUs (AMD EPYC).", "ωB97M-V single point of a molecule in our DFT code, with a search for lower electronic states (2 atoms): 66 s on 8 vCPUs (AMD EPYC).", "r²SCAN+rVV10 single point of a molecule in our DFT code, with a search for lower electronic states, 2 runs (23 atoms): 200 to 289 s each on 16 vCPUs (Intel Xeon).", "rev-vdW-DF2 single point of a molecule in our DFT code, with a search for lower electronic states (23 atoms): 113 s on 16 vCPUs (Intel Xeon).", "RPBE single point of a molecule in our DFT code, with a search for lower electronic states (23 atoms): 79 s on 16 vCPUs (Intel Xeon).", "HSE06-D3(BJ) single point of a molecule in our DFT code, with a search for lower electronic states (23 atoms): 136 s on 16 vCPUs (AMD EPYC).", "ωB97M-V single point of a molecule in our DFT code, with a search for lower electronic states (23 atoms): 684 s on 16 vCPUs (Intel Xeon).", "ωB97M-V single point of a molecule in our DFT code, with a search for lower electronic states (5 atoms): 17 s on one H100.", "r²SCAN+rVV10 single point of the bulk crystal in our DFT code, with a search for lower electronic states (30 atoms): 32 s on 16 vCPUs (AMD EPYC).", "rev-vdW-DF2 single point of the bulk crystal in our DFT code, with a search for lower electronic states (30 atoms): 13 s on 16 vCPUs (AMD EPYC).", "RPBE single point of the bulk crystal in our DFT code, with a search for lower electronic states (30 atoms): 12 s on 16 vCPUs (AMD EPYC).", "HSE06-D3(BJ) single point of the bulk crystal in our DFT code, with a search for lower electronic states (30 atoms): 26 s on one H200.", "ωB97M-V single point of the bulk crystal in our DFT code, with a search for lower electronic states (30 atoms): 43 s on one H200."]}